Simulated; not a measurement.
{"formula": "Yb(OH)2Cl", "space_group": "Pnma", "property": "relaxed structure and formation energy", "method": {"name": "r²SCAN+rVV10", "program": "our DFT code", "known_error": "On layered crystals in our tests, it missed measured formation enthalpies by 0.08 eV per atom and volumes by 1.9% on average."}, "notes": ["The values with spin–orbit coupling rest on a further run, with no atom moved and the spins started along c. All the others leave it out. In our tests on six compounds, our DFT code and VASP differed by 0.01 eV per atom on average in the coupling's effect on the formation energy.", "The hull is built from a list of measured and predicted phases of these elements, in the same method. Most of those were relaxed by a learned potential and then loosely by DFT, which in a few left the potential's cell as it was.", "The formation energy leaves out zero-point energy, which matters with so much hydrogen.", "A label such as O1 counts that element's sites, in the structure's order.", "The formation energy is relative to fcc Yb, O₂ molecules, H₂ molecules and Cl₂ molecules.", "r²SCAN binds trivalent Yb too weakly, by about 0.6 eV for each Yb atom beyond its usual error, and divalent YbCl₂ by 0.4, in our tests against measurement. It also puts Yb's filled 4f levels too high, which narrows the gap of a compound of divalent Yb or closes it.", "Beside the open 4f shell of trivalent Ce, Eu or Yb, the gap in r²SCAN+rVV10 usually opens at the 4f levels, and was 4 to 8 times too narrow in our tests on five oxides.", "r²SCAN+rVV10 can choose the wrong magnetic order, or give one to a crystal that really has none."], "values": {"formation_energy_eV_per_atom": -2.16, "energy_above_hull_meV_per_atom": 0, "cohesive_energy_eV_per_atom": 4.48, "band_gap_eV": 0.69, "gap_is_direct": false, "least_direct_gap_eV": 0.72, "density_g_per_cm3": 5.95, "volume_Å3_per_atom": 11.29, "magnetic_order": "antiferromagnetic", "kind_of_order_is_decided_in_this_method": true, "net_moment_μB_per_formula_unit": 0.0, "formation_energy_with_spin_orbit_eV_per_atom": -2.179, "band_gap_with_spin_orbit_eV": 0.74, "dimensions_of_bonding": 2, "is_polar": false, "nearest_neighbours_Å": {"O–H": 0.97, "Yb–O": 2.28, "H–Cl": 2.45}, "neighbours": {"Yb": "6 O (3 at 2.28, 1 at 2.35 and 2 at 2.36 Å) and 2 Cl at 2.81 Å [1 more Cl at 3.63 Å]", "O1": "1 H at 0.97 Å and 3 Yb (2 at 2.28 and 1 at 2.35 Å)", "O2": "1 H at 0.97 Å and 3 Yb (1 at 2.28 and 2 at 2.36 Å)", "H1": "1 O at 0.97 Å, facing 1 Cl at 2.47 Å (O–H···Cl 173°)", "H2": "1 O at 0.97 Å, facing 2 Cl at 2.45 Å (O–H···Cl 133°)", "Cl": "3 H (2 at 2.45 and 1 at 2.47 Å) (bonded to other atoms) and 2 Yb at 2.81 Å (Yb–Cl–Yb 78°)"}, "shortest_distances_of_other_pairs_Å": {"Yb–Yb": 3.53}, "lowest_mixture_of_other_formulas": [{"formula": "YbCl3·6H2O", "space_group": "P2/c", "share_of_atoms": 0.524, "formation_energy_eV_per_atom": -1.362, "structure_is_from": "the Materials Project"}, {"formula": "YbOCl", "space_group": "R-3m", "share_of_atoms": 0.286, "formation_energy_eV_per_atom": -3.15, "structure_is_from": "the Materials Project"}, {"formula": "YbO(OH)", "space_group": "P2_1/m", "share_of_atoms": 0.191, "formation_energy_eV_per_atom": -2.657, "structure_is_from": "the Materials Project"}], "energy_above_that_mixture_meV_per_atom": -40}, "measured": ["Measured: volume 11.65 Å³/atom (140 K, diffraction)."], "structure": {"cell": {"a": 12.559, "b": 3.53, "c": 6.11}, "sites": [["Yb", "4c", 0.0546, 0.25, 0.2515], ["O", "4c", 0.0453, 0.25, 0.8678], ["O", "4c", 0.4185, 0.25, 1.0014], ["H", "4c", 0.1165, 0.25, 0.8063], ["H", "4c", 0.3453, 0.25, 0.0515], ["Cl", "4c", 0.2869, 0.25, 0.6054]], "relaxed_in": "r²SCAN+rVV10", "before_relaxation": {"source": "a calculated one from the Materials Project", "space_group": "Pnma", "cell": {"a": 13.446, "b": 3.699, "c": 6.139}, "sites": [["Yb", "4c", 0.039, 0.25, 0.2389], ["O", "4c", 0.0532, 0.25, 0.8602], ["O", "4c", 0.4038, 0.25, 0.9751], ["H", "4c", 0.1237, 0.25, 0.822], ["H", "4c", 0.3413, 0.25, 0.0566], ["Cl", "4c", 0.2942, 0.25, 0.6598]]}}, "notes_on_the_results": {"notes": ["DFT reaches this structure both by itself and after a learned potential has taken the relaxation's first steps. No distortion of lower symmetry was looked for, except any that an order of spins or orbitals brings, so the crystal may be unstable against one.", "Through its 6 O and 2 Cl, Yb shares faces with 2 Yb, and edges with 4 Yb.", "The strongest bonds, judged by their lengths, form layers, and the shortest contact between those is H–Cl at 2.45 Å. Between atoms other than H it is O–Cl at 3.19 Å.", "Another structure of this formula, a measured one (COD 4315698) in space group P2_1/m, lies 1 meV per atom above the crystal, which counts as a tie, and has nearly the same volume.", "The relaxed crystal is itself among the listed phases, one from the Materials Project, and the Materials Project or the COD lists a sample in its space group.", "The band gap is indirect, from Γ to the zone-boundary point k = (0, 0.5, 0.5). The least direct gap lies at Γ. Here k is in the reciprocal axes of the conventional cell."]}, "run_times": {"relaxation_and_ground_state": ["The learned potential PET-MAD, first guess at the structure, which DFT may not use (24 atoms): 11 s on 4 vCPUs (AMD EPYC).", "Our DFT code, r²SCAN+rVV10 single point, 3 runs (24 atoms): from 22 s (64 k-points, light settings) to 5.5 min (30 k-points, spin-polarised) on 4 vCPUs (AMD EPYC), summing to 7.1 min.", "Our DFT code, r²SCAN+rVV10 single point, 16 runs (spin-polarised): from 23 s to 6.9 min (both of those: 24 atoms, 64 k-points, light settings) on 16 vCPUs (AMD EPYC), summing to 20 min.", "Our DFT code, r²SCAN+rVV10 relaxation, 5 runs (24 atoms, spin-polarised): from 40 s (36 k-points, 2 steps) to 4.9 min (64 k-points, 13 steps) on 16 vCPUs (AMD EPYC), summing to 14 min.", "Our DFT code, r²SCAN+rVV10 single point with band energies, 3 runs (24 atoms, spin-polarised): from 87 s (40 k-points, bands at 14 k-points) to 3.0 min (162 k-points, bands at 114 k-points) on 16 vCPUs (AMD EPYC), summing to 7.0 min.", "Our DFT code, r²SCAN+rVV10+SOC single point with band energies (24 atoms, 40 k-points, bands at 14 k-points): 9.0 min on 16 vCPUs (AMD EPYC).", "Together these used 14 vCPU-hours."]}}